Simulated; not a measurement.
{"formula": "GdCrRuO6", "space_group": "Cc", "property": "refractive index and optical absorption", "method": {"name": "r²SCAN+U by independent particles, moved to HSE06's gap, without excitons, local fields, phonons or spin–orbit coupling", "program": "dft", "known_error": "We have no test on magnets, and in our tests on 54 other crystals with direct gaps over 1.2 eV, it missed the refractive index measured below the gap by 3% on average."}, "notes": ["The onsets share the error of HSE06's gap. In our tests on 44 magnetic insulators of 3d metals, HSE06 missed the measured gap, mostly an edge of absorption, by 0.7 eV on average, and was usually too wide.", "The remaining notes are on the crystal's structure and ground state.", "r²SCAN+U can choose the wrong magnetic order, or give one to a crystal that really has none.", "With a U, an order of the d orbitals can distort a crystal far more than it really does."], "caution": "Some of these results are doubtful; see the notes after them.", "structure": {"cell": {"a": 5.027, "b": 8.812, "c": 9.873, "beta": 90.54}, "sites": [["Gd", "4a", 0, 0.0015, 0], ["Cr", "4a", 0.002, 0.3365, 0.7506], ["Ru", "4a", 0.494, 0.1656, 0.752], ["O", "4a", 0.1259, 0.4932, 0.6457], ["O", "4a", 0.1752, 0.1813, 0.6424], ["O", "4a", 0.1757, 0.1799, 0.1484], ["O", "4a", 0.3021, 0.3169, 0.8603], ["O", "4a", 0.3173, 0.3166, 0.3565], ["O", "4a", 0.3604, 0.001, 0.862]], "relaxed_in": "r²SCAN+U (U = 1 eV on Cr)", "starting_structure": "a calculated one from the Open Quantum Materials Database"}, "values": {"refractive_index_at_long_wavelengths": 2.49, "electronic_permittivity": 6.19, "refractive_index_at_589_nm": 2.86, "refractive_index_at_589_nm_by_polarisation": {"at 10° from c": 2.54, "along b": 2.92, "at 11° from a": 3.1}, "birefringence_at_long_wavelengths": 0.302, "birefringence_at_589_nm": 0.56, "abbe_number": null, "onset_of_direct_absorption_at_1_per_μm_eV": 2.22, "onset_above_band_gap_eV": 0.04, "onset_of_direct_absorption_at_10_per_μm_eV": 2.38, "direct_absorption_at_589_nm_per_μm": 0, "efficiency_of_an_ideal_solar_cell_0.5_μm_thick_by_direct_absorption_percent": 17.5}, "ground_state": {"method": "r²SCAN+U", "program": "dft", "energy_above_hull_meV_per_atom": 30, "magnetic_order": "antiferromagnetic"}, "notes_on_the_results": {"notes": ["Every transition is moved up by 1.56 eV, which makes the least direct gap 2.22 eV, as in HSE06. The band gap in HSE06 is 2.18 eV, and without phonons nothing is absorbed between the two.", "The transition across r²SCAN+U's least direct gap is weak: its Kane energy 2|p|²/m is 0.02 eV, as a mean over polarisations. No transition at that point up to 3.0 eV higher has a mean Kane energy of 1 eV.", "Some polarisation reaches 1 per μm at 2.22 eV, and at 2.30 eV all of them do, a spread of 0.09 eV. The first polarisation lies along b and the last nearly perpendicular to the ab plane, 90° apart.", "Up to 9 eV, the mean ε₂, smoothed by 0.1 eV, has peaks of 3.7 at 2.8 eV, 4.9 at 3.6 eV, 4.3 at 4.8 eV and 6.8 at 7.4 eV.", "The mean index doesn't rise from 656 nm to 486, where it is 2.72 and 2.45, so it has no Abbe number.", "Sunlight (AM1.5G) offers 11.0 mA/cm² above the band gap of 2.18 eV, of which a film 500 nm thick on a mirror, with no reflection at its front, absorbs 10.1. With only the radiative loss of a perfect absorber with that gap, a film's efficiency would be 17.5%. That is as uncertain as the absorption near the edge.", "The shift exceeds the gap that it corrects, so the strength of the absorption near the edge is uncertain. Where that absorption is strong, the index is uncertain too, even at long wavelengths. In a magnet one shift for all transitions is crude, and those within an ion's own shell, which colour many such crystals, are missing. r²SCAN+U misplaces the f levels of Gd, so the transitions from or to them are unreliable.", "HSE06 can hold up moments and open a false gap in a compound of a 4d or 5d metal that is really a metal, as many ruthenates and molybdates are.", "The remaining notes are on the crystal's structure and ground state.", "The crystal's relaxation began in space group P-31c with 18 atoms in the primitive cell, and didn't keep that symmetry.", "The crystal has moments on Ru, which has no U, and in our tests on such compounds the gap in r²SCAN+U was typically a third of HSE06's.", "The ground state leaves out spin–orbit coupling, which is strong on Ru, and can change or remove the moments, and with them the order and any gap."]}, "run_times": {"this_property": ["HSE06 single point with band energies (36 atoms, 16 k-points, bands at 5 k-points, spin-polarised): 3.1 min on 16 vCPUs (Intel Xeon).", "r²SCAN+U single point with independent-particle optics (36 atoms, 128 k-points, 355 bands, k·p interpolation between the k-points, spin-polarised): 7.8 min on 16 vCPUs (Intel Xeon).", "r²SCAN+U single point with independent-particle optics (36 atoms, 128 k-points, 1 k-point for the optics, 133 empty bands, spin-polarised): 5.2 min on 16 vCPUs (Intel Xeon).", "Together these used 4.3 vCPU-hours."]}}